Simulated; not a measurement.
{"formula": "V3Mo7", "space_group": "C2/m", "property": "optical response and colour of a metal", "method": {"name": "r²SCAN", "program": "dft", "known_error": "In our tests on 21 metals, its reflectance near 633 nm missed the measured one by 4 percentage points in the median, but by 19 to 28 in copper, TiN and AuAl₂, and in an earlier test by 38 in VN."}, "notes": ["The spectrum is that of independent particles, without local fields or spin–orbit coupling. The free electrons' damping isn't calculated, but taken as 0.1 eV. The transitions between bands are smeared by 0.1 eV, and their lifetimes, which would smooth peaks and dips, are left out.", "A reflectance is a flat surface's at normal incidence, and the colour is that of its mirror reflection in daylight. They and ε are means over polarisations. The film is free-standing and has that mean ε, and the sunlight is AM1.5G. The sphere is far smaller than the wavelength, and a value for a range is a mean over photon energy.", "The lowest plasmon is taken as the first energy at which ε₁ rises through zero with an ε₂ under 2, or under 5 if that zero is sharp. The strongest peak of energy loss can lie far higher. Over 8 eV ε₁ often grazes zero, so the plasmon can be many eV wide, and another zero could have counted. Its energy hasn't been tested against measurement."], "values": {"unscreened_plasma_energy_of_free_electrons_eV": 6.8, "least_unscreened_plasma_energy_over_polarisations_eV": 6.64, "polarisation_of_plasmon_and_onset": "none, as they are those of the mean ε", "lowest_plasmon_eV": 11.21, "interband_onset_eV": null, "reflectance_percent": {"450 nm": 57, "550 nm": 60, "633 nm": 60, "650 nm": 60}, "permittivity_at_633_nm": {"ε1": -1.1, "ε2": 28}, "interband_ε2": {"0.5 eV": 54, "0.75 eV": 38, "1 eV": 40, "1.25 eV": 39, "1.5 eV": 35, "2 eV": 28, "3 eV": 23, "5 eV": 16}, "plasmonic_quality_−ε1/ε2_at_633_nm": 0.04, "colour_CIELAB": {"L*": 81, "a*": -1, "b*": 2, "C*": 2}, "sunlight_absorbed_by_an_opaque_piece_percent": 34, "daylight_through_a_10_nm_film_percent": 15, "width_of_hyperbolic_range_eV": 0.0, "absorption_of_a_small_sphere_in_water_um2_per_um3": {"400 to 700 nm": 9.8, "700 to 1350 nm": 3.7}, "mean_interband_ε2_from_800_to_2500_nm": 39}, "structure": {"cell": {"a": 13.147, "b": 4.382, "c": 5.362, "beta": 105.79}, "sites": [["V", "2a", 0, 0, 0], ["V", "4i", 0.1996, 0, 0.8047], ["Mo", "2c", 0, 0, 0.5], ["Mo", "4i", 0.1999, 0, 0.2971], ["Mo", "4i", 0.3989, 0, 0.0988], ["Mo", "4i", 0.399, 0, 0.6011]], "relaxed_in": "r²SCAN", "starting_structure": "a calculated one from the Alexandria database"}, "ground_state": {"method": "r²SCAN", "program": "dft", "energy_above_hull_meV_per_atom": 7, "magnetic_order": "none"}, "notes_on_the_results": {"notes": ["The free electrons' plasma energy is 6.80 eV (6.9 at 50° from a, 6.8 along b and 6.6 at 34° from c). The mean ε₁ first rises through zero at 2.04 eV, but with an ε₂ of 28 that is too damped to count as a plasmon. The lowest zero that is sharp, or has little loss, is the plasmon at 11.21 eV.", "Up to 8 eV, the mean ε₂ of the transitions between bands has a local peak of 5.1 at 7.7 eV. It is already over 1 at 0.3 eV, the lowest energy that is looked at, so no onset is given. A clear window, in which it stays under 1 just above the plasmon, is looked for only where the plasmon lies under 5 eV.", "The absorption of a small sphere of it in water has no strong, clear peak between 0.5 and 5 eV, but rises to 24 μm² per μm³ by 5 eV. The sphere's plasmon needs ε₁ near −3.5 and a small ε₂.", "From 2.20 eV to 2.32 eV, ε₁ is negative for one polarisation and positive for another, and that is the widest of several such stretches. But to count as hyperbolic it has to be larger in size than ε₂ in both, and no such range is 0.05 eV wide. Within that stretch it comes nearest at 2.26 eV, where ε is −0.71 + 29i at 35° from c and 0.67 + 29i at 51° from a."]}, "run_times": {"this_property": ["r²SCAN single point with independent-particle optics (10 atoms, 420 k-points, 96 empty bands): 21 min on 16 vCPUs (AMD EPYC)."]}}